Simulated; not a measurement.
{"formula": "SrGa2Se4", "space_group": "Cccm", "property": "lattice thermal conductivity", "of": {"temperature_K": 600}, "method": {"name": "the phonons' Boltzmann equation with three-phonon, four-phonon and isotope scattering, and wave-like tunnelling between branches, on forces from r²SCAN+rVV10", "program": "The DFT code, phono3py 4.13 and FourPhonon 1.3, with our own scripts for the force constants", "known_error": "In our test of r²SCAN near 300 K on 44 crystals that are bonded in three dimensions, it lay typically 13% above single crystals' measured values and 50% above polycrystals', and one in ten was off by a factor of 2."}, "notes": ["The crystal is taken as perfectly ordered, and any mixing of its elements on one kind of site, as in a solid solution, would usually lower the conductivity, and greatly if their masses differ widely.", "The conductivity is a mean over directions, for the perfect lattice as it is at 0 K, whether or not that survives to this temperature.", "The force constants were fitted to the forces in 100 randomly displaced supercells, with Born charges found by perturbation theory with r²SCAN.", "The strongest bonds set the cubic forces' share, which says little of a loosely held atom.", "The carriers' medians are weighted by the heat that each mode carries, and that of the free path needn't be the product of the other two. These medians follow whichever modes still carry the heat, so more scattering can raise them.", "The carriers' speed along a direction is only its part that way, and the figures that name no direction are of the mean.", "Branches are counted from the lowest at each wavevector.", "The phonons' mesh has 550 wavevectors, and a listed mode's share of the heat is that of all its equivalent wavevectors together. The modes nearest Γ also stand for the longer waves that the mesh misses, so their shares, and those of the lowest frequencies, depend on the mesh.", "Tunnelling between branches is in the conductivity, and is left out of the shares of the heat and of the medians.", "The grains' walls are taken to scatter every phonon. The values by axis within one grain have the bulk crystal's tunnelling.", "An element's sites are numbered in the order in which the structure lists them.", "Wavevectors q are in the reciprocal axes of the conventional cell.", "The remaining notes are on the crystal's structure and ground state.", "The gap in r²SCAN+rVV10 is typically 20 to 30% too narrow, by our tests."], "caution": "The crystal's structure or ground state is in some doubt; see the notes after the results.", "structure": {"cell": {"a": 6.26, "b": 10.871, "c": 10.921}, "sites": [["Sr", "4a", 0, 0, 0.25], ["Ga", "8l", 0.0013, 0.2605, 0], ["Se", "8k", 0.25, 0.25, 0.1693], ["Se", "8l", 0.2352, 0.9189, 0]], "relaxed_in": "r²SCAN+rVV10", "starting_structure": "a calculated one from the Materials Project"}, "values": {"conductivity_W_per_m_K": 1.4, "conductivity_by_axis_W_per_m_K": {"a": 2.1, "b": 1.0, "c": 1.0}, "isotopically_pure_conductivity_W_per_m_K": 1.4, "conductivity_in_100_nm_grains_W_per_m_K": 1.1, "conductivity_by_axis_within_one_100_nm_grain_W_per_m_K": {"a": 1.6, "b": 0.87, "c": 0.81}, "frequency_below_which_heat_is_carried_in_100_nm_grains_cm-1": {"50%": 46, "90%": 132}, "percent_of_heat_by_the_lowest_three_branches_in_100_nm_grains": 56, "lattice_thermal_diffusivity_mm2_per_s": 0.89, "isochoric_heat_capacity_MJ_per_m3_K": 1.54, "heat_carriers": {"median_free_path_nm": 13, "median_speed_km_per_s": 1.9, "median_lifetime_ps": 6.6, "percent_of_heat_capacity_that_carries_half_the_heat": 1.3}, "heat_carriers_along_the_best_direction": {"median_speed_km_per_s": 1.5, "median_lifetime_ps": 5.8, "percent_of_heat_capacity_that_carries_half_the_heat": 1.1}, "heat_carriers_along_the_worst_direction": {"median_speed_km_per_s": 1.4, "median_lifetime_ps": 7.9, "percent_of_heat_capacity_that_carries_half_the_heat": 0.48}, "frequency_below_which_heat_is_carried_cm-1": {"50%": 39, "90%": 116}, "percent_of_heat_by_frequency_cm-1": {"0 to 20": 13, "20 to 40": 37, "40 to 60": 22, "60 to 80": 8, "80 to 100": 6, "100 to 120": 4, "120 to 140": 2, "140 to 160": 1, "160 to 180": 0, "180 to 200": 1, "over 200": 5}, "percent_of_heat_by_branch": {"1": 17, "2": 24, "3": 23, "4": 5, "5": 5, "6": 2, "7 to 42": 25}, "modes_that_carry_the_most_heat": [{"branch": 3, "at": "q = (1/11, 0, 0)", "equivalent_wavevectors": 2, "frequency_cm-1": 22, "speed_km_per_s": 4.4, "lifetime_ps": 62, "percent_of_heat": 5.8}, {"branch": 3, "at": "q = (1/11, 0, 1/5)", "equivalent_wavevectors": 4, "frequency_cm-1": 29, "speed_km_per_s": 3.6, "lifetime_ps": 18, "percent_of_heat": 2.5}, {"branch": 2, "at": "q = (1/11, 1/5, 0)", "equivalent_wavevectors": 4, "frequency_cm-1": 18, "speed_km_per_s": 2.3, "lifetime_ps": 37, "percent_of_heat": 2.0}, {"branch": 2, "at": "q = (1/11, 0, 1/5)", "equivalent_wavevectors": 4, "frequency_cm-1": 19, "speed_km_per_s": 2.3, "lifetime_ps": 34, "percent_of_heat": 1.9}, {"branch": 3, "at": "q = (1/11, 1/5, 0)", "equivalent_wavevectors": 4, "frequency_cm-1": 30, "speed_km_per_s": 3.8, "lifetime_ps": 13, "percent_of_heat": 1.9}, {"branch": 3, "at": "q = (1/11, 1/5, 1/5)", "equivalent_wavevectors": 8, "frequency_cm-1": 35, "speed_km_per_s": 3.4, "lifetime_ps": 8.3, "percent_of_heat": 1.9}, {"branch": 1, "at": "q = (1/11, 0, 0)", "equivalent_wavevectors": 2, "frequency_cm-1": 10, "speed_km_per_s": 2.0, "lifetime_ps": 89, "percent_of_heat": 1.7}, {"branch": 2, "at": "q = (1/11, 1/5, 1/5)", "equivalent_wavevectors": 8, "frequency_cm-1": 22, "speed_km_per_s": 2.2, "lifetime_ps": 18, "percent_of_heat": 1.7}], "heat_capacity_weighted_anharmonic_linewidth_percent_of_frequency": 3.3, "cubic_forces_at_classical_thermal_displacements_percent_of_harmonic": 26, "four_phonon_percent_of_heat_carrying_phonons_scattering": 13, "tunnelling_percent_of_conductivity": 11}, "ground_state": {"method": "r²SCAN+rVV10", "program": "dft", "energy_above_hull_meV_per_atom": 5, "magnetic_order": "none"}, "notes_on_the_results": {"notes": ["The conductivity would be 14% higher without four-phonon scattering, and unchanged in the relaxation-time approximation.", "Our own correction for the longest sound waves, which phono3py's mesh samples poorly, gives 10% of the conductivity.", "Tunnelling isn't calculated again for the mean values without four-phonon scattering, with one isotope of each element and in grains, but is held at 0.15 W/(m K).", "By the fitted force constants, the lowest optical mode at Γ is 47 cm⁻¹, moving the atoms mostly along b, with 67% of its kinetic energy on Se (42% on Se2 and 26% on Se1) and 32% on Ga; and the lowest mode of the waves that double the cell, at q = (0, 0, 1/2), is 27 cm⁻¹, moving the atoms mostly along b, with 60% of its kinetic energy on Se (30% on Se2 and 30% on Se1), 26% on Ga and 14% on Sr. Under 40 cm⁻¹ the fit can be off by tens of cm⁻¹, and can hide a weak instability.", "A separate calculation of its harmonic spectrum, by frozen waves, found no imaginary mode at its own wavevectors.", "The remaining notes are on the crystal's structure and ground state.", "The crystal lies 5 meV per atom above another structure of this formula, one from OQMD in space group Fddd."]}, "run_times": {"this_property": ["Drawing of randomly displaced supercells: 1 s on 4 vCPUs (AMD EPYC).", "r²SCAN+rVV10 single point, 104 runs: from 12 s (42 atoms, 6 k-points) to 59 s (70 atoms, 12 k-points) on 16 vCPUs (AMD EPYC), summing to 41 min.", "r²SCAN DFPT permittivity and Born charges with their ground state (14 atoms, 48 k-points, further k-points of its own for the field's response): 44 s on 16 vCPUs (AMD EPYC).", "phono3py and FourPhonon, phonon Boltzmann transport with three-phonon scattering and randomly sampled four-phonon processes, after a fit of force constants to given forces (14 atoms, 550 three-phonon q-points): 4.5 min on 16 vCPUs (Intel Xeon).", "Together these used 12 vCPU-hours."]}}